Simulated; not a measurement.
{"formula": "ScHfCu10", "space_group": "Pmmm", "property": "relaxed structure and formation energy", "method": {"name": "r²SCAN", "program": "dft", "known_error": "On alloys and other crystals with few anions or none in our tests, it missed measured formation enthalpies by 0.05 eV per atom and volumes by 1.5% on average."}, "notes": ["A learned potential took the relaxation's first steps, and DFT finished it. No distortion of lower symmetry was looked for, except any that an order of spins or orbitals brings, so the crystal may be unstable against one.", "The values with spin–orbit coupling rest on a further run, with no atom moved. All the others leave it out.", "The hull is built from a list of measured and predicted phases of these elements, in the same method. Most of those were relaxed by a learned potential and then loosely by DFT, which in a few left the potential's cell as it was.", "In our tests the cohesive energies of 22 transition metals missed by 0.4 eV per atom on average, and a compound carries its elements' errors in proportion.", "The states at the Fermi level are averaged over about 0.1 eV.", "A label such as Cu1 counts that element's sites, in the structure's order.", "The formation energy is relative to hcp Sc (ferromagnetic in r²SCAN, unlike the real metal; the moments lower it by about 40 meV per atom), hcp Hf and fcc Cu.", "Our list of phases has no other structure of this formula, so none was compared."], "structure": {"cell": {"a": 4.057, "b": 4.808, "c": 8.342}, "sites": [["Sc", "1a", 0, 0, 0], ["Hf", "1g", 0, 0.5, 0.5], ["Cu", "1d", 0.5, 0, 0.5], ["Cu", "1f", 0.5, 0.5, 0], ["Cu", "2q", 0, 0, 0.3338], ["Cu", "2r", 0, 0.5, 0.1671], ["Cu", "4v", 0.5, 0.2526, 0.2534]], "relaxed_in": "r²SCAN", "before_relaxation": {"source": "a calculated one from the Alexandria database", "space_group": "Pmmm", "cell": {"a": 4.098, "b": 4.892, "c": 8.4}, "sites": [["Sc", "1a", 0, 0, 0], ["Hf", "1g", 0, 0.5, 0.5], ["Cu", "1d", 0.5, 0, 0.5], ["Cu", "1f", 0.5, 0.5, 0], ["Cu", "2q", 0, 0, 0.3342], ["Cu", "2r", 0, 0.5, 0.1679], ["Cu", "4v", 0.5, 0.2524, 0.2534]]}}, "values": {"formation_energy_eV_per_atom": -0.082, "energy_above_hull_meV_per_atom": 68, "cohesive_energy_eV_per_atom": 4.19, "band_gap_eV": 0.0, "states_at_fermi_level_per_eV_per_atom": 0.66, "unenhanced_sommerfeld_coefficient_mJ_per_K2_per_mol_of_atoms": 1.55, "density_g_per_cm3": 8.77, "volume_Å3_per_atom": 13.56, "magnetic_order": "none", "formation_energy_with_spin_orbit_eV_per_atom": -0.082, "band_gap_with_spin_orbit_eV": 0.0, "states_at_fermi_level_with_spin_orbit_per_eV_per_atom": 0.65, "dimensions_of_bonding": 3, "is_polar": false, "nearest_neighbours_Å": {"Cu–Cu": 2.38, "Hf–Cu": 2.77, "Sc–Cu": 2.78}, "neighbours": {"Sc": "18 Cu (6 at 2.78, 4 at 3.15 and 8 at 3.17 Å)", "Hf": "18 Cu (6 at 2.77 to 2.78 and 12 at 3.12 to 3.15 Å)", "Cu1": "8 Cu (4 at 2.39 and 4 at 2.46 Å) and 4 Hf at 3.15 Å [distorted icosahedron]", "Cu2": "8 Cu (4 at 2.43 and 4 at 2.46 Å) and 4 Sc at 3.15 Å [distorted icosahedron]", "Cu3": "9 Cu (6 at 2.46, 1 at 2.77 and 2 at 2.78 Å), 2 Hf at 2.77 Å and 1 Sc at 2.78 Å", "Cu4": "9 Cu (6 at 2.46, 2 at 2.78 and 1 at 2.79 Å), 1 Hf at 2.78 Å and 2 Sc at 2.78 Å", "Cu5": "8 Cu at 2.38 to 2.46 Å, 2 Hf at 3.12 Å and 2 Sc at 3.17 Å [distorted icosahedron]"}, "lowest_mixture_of_other_formulas": [{"formula": "HfCu5", "space_group": "F-43m", "share_of_atoms": 0.5, "formation_energy_eV_per_atom": -0.133, "structure_is_by_analogy": true}, {"formula": "ScCu5", "space_group": "F-43m", "share_of_atoms": 0.5, "formation_energy_eV_per_atom": -0.166, "structure_is_by_analogy": true}], "energy_above_that_mixture_meV_per_atom": 68}, "notes_on_the_results": {"notes": ["No lower state came from starting with parallel spins."]}, "run_times": {"relaxation_and_ground_state": ["The learned potential PET-MAD, first guess at the structure, which DFT may not use (12 atoms): 10 s on 4 vCPUs (AMD EPYC).", "r²SCAN single point, 5 runs (12 atoms): from 14 s (180 k-points, light settings) to 93 s (180 k-points, spin-polarised, light settings) on 4 vCPUs (AMD EPYC), summing to 3.5 min.", "r²SCAN relaxation (12 atoms, 252 k-points, 6 steps): 93 s on 16 vCPUs (Intel Xeon).", "r²SCAN single point with band energies (12 atoms, 280 k-points, bands at 250 k-points): 35 s on 16 vCPUs (Intel Xeon).", "r²SCAN single point with density of states (12 atoms, 108 k-points, 864-point k-mesh for the density of states): 23 s on 16 vCPUs (AMD EPYC).", "r²SCAN+SOC single point with density of states (12 atoms, 108 k-points, 864-point k-mesh for the density of states): 6.6 min on 16 vCPUs (Intel Xeon).", "Together these used 2.7 vCPU-hours."]}}